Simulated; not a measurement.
{"material": "amorphous Zr₀.₆Zn₀.₄O₁.₆ on GaN", "family": "amorphous insulators on GaN and silicon carbide", "design": {"channel": "GaN", "host": "Zr", "guest": "Zn", "share": 0.4, "nitrogen": 0}, "what": "one cell of amorphous Zr₀.₆Zn₀.₄O₁.₆", "formula": "Zn17Zr25O67", "method": "Quenched from the melt with the learned potential PET-MAD, which also gave the vibrations, and relaxed with its cell in r²SCAN (our DFT code). The gap with vibrations is from one snapshot, so its difference from the gap at rest is noisy. A gap is at Γ. It passes over one filled level for every 20 anions, and up to as many empty ones that are spread over fewer than ten atoms. The optical permittivity is from r²SCAN in VASP.", "check_against_measurements": {"summary": "Barriers for holes were compared with 18 photoemission values from three groups, mostly of simple oxides on GaN. A change of insulator within one group's values was 0.63 eV off, against 1.03 eV for predicting no change, but among the metal oxides alone it was hardly better than predicting no change. Barriers for electrons failed the same check (1.6 eV off, no better than no change), and oxynitrides, the interface's own dipole and the other properties are unchecked.", "properties": {"barrier for holes": {"bar": "missed, with an error in a change of 0.63 eV, where 0.5 was allowed and predicting no change gives 1.03", "least_change_taken_as_resolved": "0.65 eV"}}, "failed": {"barrier for electrons": "an error in a change of 1.63 eV, against a bar of 0.50 and 1.60 for predicting no change"}}, "known_limit": "Against 12 measured cases on GaN and SiC, ten of this method's conduction edges were within about 0.8 eV, as often high as low. MgO's was about 3 eV too low, and that of an oxide of Al and Ti 1.5 eV too high. So a change in the barrier for electrons between insulators was no better than predicting none.", "caveats": ["By our own rule, a cell is partly crystallised if its cations' strongest Bragg peak is over half a perfect crystal's. Glassy ones have 0.15 to 0.4 of it, and some lie between.", "The hybrid's gaps of these glasses can miss those of real films by about 2 eV either way. Silica's is 9.9 eV against a measured 8.9 (Afanas'ev and Stesmans, 2000), and MgO's barriers on GaN are 2.3 eV for holes and 0.1 for electrons, against a measured 1.2 and 2.8 (Supardan and colleagues, 2019)."], "quench_ps": 14.7, "partly_crystallised": false, "density_g_cm3": 5.497, "optical_permittivity_zz": 4.472, "gap_ev": {"r2scan": 3.662, "hse06": 4.82, "dielectric_dependent_pbe0": 5.307, "dielectric_dependent_pbe0_with_vibrations": 4.916}, "cations": {"Zn": {"anions_around": 4.235, "median_bond_angstrom": 1.995}, "Zr": {"anions_around": 6.56, "median_bond_angstrom": 2.136}}, "largest_force_left_ev_angstrom": 0.049, "structure_from_learned_potential": {"lattice_angstrom": [[11.152, 0.0, 0.0], [0.0, 11.152, 0.0], [0.0, 0.0, 11.152]], "sites_fractional": [["O", 0.6876, 0.5929, 0.8765], ["O", 0.7691, 0.7883, 0.071], ["O", 0.1741, 0.528, 0.7327], ["O", 0.9683, 0.36, 0.9381], ["O", 0.4081, 0.8226, 0.1293], ["O", 0.626, 0.8692, 0.268], ["Zr", 0.6132, 0.2656, 0.0206], ["Zr", 0.3472, 0.49, 0.0221], ["Zr", 0.0478, 0.6716, 0.0232], ["O", 0.991, 0.7545, 0.1943], ["Zr", 0.2346, 0.2519, 0.6052], ["O", 0.4972, 0.1655, 0.9096], ["O", 0.6315, 0.6296, 0.1623], ["Zr", 0.5877, 0.5128, 0.2965], ["Zr", 0.2333, 0.4346, 0.321], ["O", 0.3619, 0.1759, 0.4733], ["Zn", 0.2414, 0.7329, 0.4758], ["Zr", 0.9247, 0.3767, 0.1369], ["O", 0.4097, 0.102, 0.7084], ["O", 0.933, 0.9911, 0.9634], ["Zn", 0.0104, 0.773, 0.7019], ["Zn", 0.5812, 0.7943, 0.112], ["Zr", 0.7266, 0.9765, 0.3636], ["O", 0.7791, 0.5248, 0.3216], ["O", 0.7063, 0.4539, 0.5701], ["O", 0.1563, 0.8667, 0.4094], ["Zn", 0.4673, 0.8917, 0.332], ["O", 0.4041, 0.7414, 0.3944], ["O", 0.2719, 0.2565, 0.7875], ["O", 0.8811, 0.2821, 0.2916], ["Zn", 0.0716, 0.9142, 0.8987], ["O", 0.7124, 0.7084, 0.6298], ["O", 0.1341, 0.1006, 0.5514], ["O", 0.3651, 0.6455, 0.9128], ["Zr", 0.4711, 0.2321, 0.3199], ["O", 0.3507, 0.9362, 0.8601], ["Zn", 0.997, 0.8454, 0.3478], ["O", 0.7493, 0.1474, 0.9779], ["O", 0.642, 0.3325, 0.8189], ["Zn", 0.2747, 0.103, 0.8829], ["O", 0.6067, 0.6287, 0.4322], ["O", 0.8889, 0.1503, 0.7438], ["O", 0.631, 0.3385, 0.3401], ["Zr", 0.8239, 0.6804, 0.2135], ["Zr", 0.7691, 0.9717, 0.0354], ["Zn", 0.5164, 0.4216, 0.5382], ["Zn", 0.3507, 0.7065, 0.2348], ["O", 0.9214, 0.4535, 0.4896], ["O", 0.0793, 0.3317, 0.6804], ["O", 0.3651, 0.3908, 0.6316], ["Zr", 0.0776, 0.4921, 0.5721], ["O", 0.0979, 0.3916, 0.2095], ["Zn", 0.6626, 0.4993, 0.7388], ["Zr", 0.3512, 0.5682, 0.7446], ["O", 0.5716, 0.9583, 0.0224], ["O", 0.9669, 0.6456, 0.5988], ["O", 0.4166, 0.434, 0.8574], ["O", 0.1571, 0.8111, 0.0081], ["O", 0.4314, 0.4283, 0.3745], ["O", 0.124, 0.8978, 0.7355], ["O", 0.8075, 0.0217, 0.2047], ["O", 0.7469, 0.3752, 0.0815], ["Zr", 0.509, 0.0642, 0.5606], ["Zn", 0.7877, 0.724, 0.9011], ["O", 0.1672, 0.3529, 0.4703], ["O", 0.562, 0.2531, 0.6007], ["O", 0.1533, 0.5371, 0.9723], ["O", 0.3293, 0.721, 0.632], ["O", 0.2827, 0.0823, 0.057], ["Zr", 0.9553, 0.0735, 0.5879], ["O", 0.5116, 0.4285, 0.0899], ["Zn", 0.9491, 0.1179, 0.2662], ["Zr", 0.9331, 0.1744, 0.9178], ["O", 0.9866, 0.2007, 0.1049], ["O", 0.1095, 0.168, 0.9077], ["Zr", 0.2372, 0.0309, 0.4031], ["O", 0.307, 0.2777, 0.2451], ["O", 0.536, 0.1802, 0.1579], ["O", 0.7169, 0.8899, 0.8586], ["Zr", 0.7915, 0.3353, 0.4345], ["Zr", 0.5129, 0.7357, 0.5606], ["O", 0.9148, 0.0018, 0.4131], ["O", 0.8202, 0.1878, 0.531], ["Zn", 0.3239, 0.8047, 0.974], ["O", 0.5117, 0.5753, 0.6526], ["Zr", 0.7229, 0.8808, 0.6802], ["O", 0.9091, 0.5611, 0.1015], ["O", 0.5273, 0.8503, 0.712], ["O", 0.179, 0.5763, 0.4404], ["O", 0.302, 0.5562, 0.1913], ["O", 0.8389, 0.7567, 0.3842], ["Zr", 0.1778, 0.2069, 0.1251], ["Zn", 0.2928, 0.8918, 0.6905], ["Zr", 0.527, 0.9879, 0.8434], ["Zn", 0.434, 0.0293, 0.1155], ["O", 0.6269, 0.9043, 0.5122], ["Zn", 0.6586, 0.5196, 0.0225], ["O", 0.6428, 0.055, 0.7018], ["Zr", 0.4651, 0.2798, 0.7621], ["O", 0.8949, 0.9128, 0.64], ["O", 0.1267, 0.1019, 0.2792], ["O", 0.5989, 0.1041, 0.3961], ["Zr", 0.1334, 0.3751, 0.8606], ["Zn", 0.7246, 0.2183, 0.6982], ["O", 0.2497, 0.338, 0.0091], ["O", 0.3838, 0.0337, 0.2895], ["Zr", 0.8041, 0.6108, 0.5026], ["O", 0.3709, 0.9424, 0.5288], ["O", 0.9588, 0.7267, 0.8746]]}, "structure_after_r2scan": {"lattice_angstrom": [[10.929, 0.276, -0.056], [0.276, 10.941, -0.209], [-0.056, -0.209, 11.288]], "sites_fractional": [["O", 0.6872, 0.589, 0.8732], ["O", 0.7864, 0.7815, 0.0529], ["O", 0.1672, 0.539, 0.7327], ["O", 0.9593, 0.3606, 0.9037], ["O", 0.3991, 0.8161, 0.1379], ["O", 0.6577, 0.8503, 0.2511], ["Zr", 0.5979, 0.2741, 0.0252], ["Zr", 0.3358, 0.4997, 0.0303], ["Zr", 0.0295, 0.6901, 0.0171], ["O", 0.9886, 0.7502, 0.1949], ["Zr", 0.2397, 0.2462, 0.6075], ["O", 0.4871, 0.1685, 0.9053], ["O", 0.6367, 0.6203, 0.1458], ["Zr", 0.5836, 0.5113, 0.281], ["Zr", 0.2383, 0.4436, 0.3256], ["O", 0.3685, 0.1772, 0.4606], ["Zn", 0.2462, 0.7313, 0.4792], ["Zr", 0.91, 0.3898, 0.1942], ["O", 0.3962, 0.124, 0.685], ["O", 0.9253, 0.9905, 0.9797], ["Zn", 0.0091, 0.7721, 0.7064], ["Zn", 0.5686, 0.7702, 0.0858], ["Zr", 0.7487, 0.9608, 0.371], ["O", 0.7917, 0.5256, 0.3031], ["O", 0.7048, 0.455, 0.5699], ["O", 0.1849, 0.8506, 0.3616], ["Zn", 0.4917, 0.8536, 0.3105], ["O", 0.4087, 0.7308, 0.3921], ["O", 0.2605, 0.262, 0.7943], ["O", 0.879, 0.2707, 0.3246], ["Zn", 0.0825, 0.957, 0.9007], ["O", 0.7056, 0.7038, 0.6256], ["O", 0.1482, 0.0922, 0.5441], ["O", 0.3633, 0.654, 0.9193], ["Zr", 0.4803, 0.2319, 0.3144], ["O", 0.3449, 0.9459, 0.8552], ["Zn", 0.008, 0.8415, 0.342], ["O", 0.7328, 0.1399, 0.9752], ["O", 0.6462, 0.3276, 0.8175], ["Zn", 0.285, 0.1248, 0.8987], ["O", 0.6139, 0.6254, 0.4237], ["O", 0.9056, 0.1293, 0.7648], ["O", 0.6356, 0.3407, 0.334], ["Zr", 0.8094, 0.6947, 0.214], ["Zr", 0.7663, 0.9703, 0.0476], ["Zn", 0.5057, 0.426, 0.5361], ["Zn", 0.2848, 0.7428, 0.2431], ["O", 0.9138, 0.4409, 0.4897], ["O", 0.0779, 0.3332, 0.6732], ["O", 0.3614, 0.3939, 0.6409], ["Zr", 0.0725, 0.4877, 0.5686], ["O", 0.0912, 0.3993, 0.2239], ["Zn", 0.6636, 0.4976, 0.7337], ["Zr", 0.3465, 0.5764, 0.7513], ["O", 0.5642, 0.9357, 0.0175], ["O", 0.9619, 0.6467, 0.5928], ["O", 0.4142, 0.4355, 0.8668], ["O", 0.1436, 0.8244, 0.9992], ["O", 0.4313, 0.4338, 0.3748], ["O", 0.1053, 0.9235, 0.7238], ["O", 0.8176, 0.018, 0.2154], ["O", 0.7516, 0.3597, 0.0832], ["Zr", 0.511, 0.068, 0.5481], ["Zn", 0.7785, 0.7281, 0.8821], ["O", 0.18, 0.3538, 0.4698], ["O", 0.569, 0.2589, 0.5902], ["O", 0.1471, 0.5522, 0.9711], ["O", 0.3185, 0.7282, 0.637], ["O", 0.2921, 0.0855, 0.0664], ["Zr", 0.9782, 0.0528, 0.6094], ["O", 0.4955, 0.4212, 0.1147], ["Zn", 0.9576, 0.1126, 0.2762], ["Zr", 0.9184, 0.1856, 0.939], ["O", 0.9749, 0.2231, 0.1163], ["O", 0.1037, 0.1403, 0.9353], ["Zr", 0.2534, 0.0286, 0.3924], ["O", 0.3109, 0.2777, 0.2434], ["O", 0.5467, 0.1688, 0.155], ["O", 0.7148, 0.8958, 0.8509], ["Zr", 0.7718, 0.3082, 0.464], ["Zr", 0.5075, 0.7369, 0.5568], ["O", 0.9353, 0.9946, 0.4199], ["O", 0.8296, 0.1709, 0.5606], ["Zn", 0.3159, 0.8202, 0.9768], ["O", 0.5047, 0.5768, 0.651], ["Zr", 0.7197, 0.8795, 0.6737], ["O", 0.8978, 0.5585, 0.0956], ["O", 0.5233, 0.8536, 0.708], ["O", 0.1692, 0.5827, 0.4421], ["O", 0.2886, 0.5729, 0.1973], ["O", 0.8394, 0.7635, 0.3877], ["Zr", 0.1723, 0.2141, 0.1256], ["Zn", 0.2859, 0.9099, 0.6866], ["Zr", 0.5276, 0.9849, 0.8442], ["Zn", 0.4398, 0.0178, 0.1247], ["O", 0.6233, 0.9002, 0.5037], ["Zn", 0.7455, 0.5122, 0.006], ["O", 0.6326, 0.0582, 0.7014], ["Zr", 0.4691, 0.285, 0.7585], ["O", 0.8888, 0.8996, 0.6253], ["O", 0.1353, 0.1015, 0.2732], ["O", 0.6263, 0.1096, 0.4008], ["Zr", 0.1245, 0.3922, 0.8541], ["Zn", 0.7394, 0.2023, 0.7176], ["O", 0.2364, 0.3461, 0.0131], ["O", 0.4143, 0.0188, 0.2989], ["Zr", 0.8036, 0.6046, 0.4941], ["O", 0.3689, 0.9401, 0.5301], ["O", 0.9524, 0.7195, 0.8583]]}, "run_times": ["r²SCAN and HSE06 on the channel's crystal in our DFT code (4 atoms): 11 s on 16 vCPUs (Intel Xeon).", "melt, quench and vibrations of the glass with PET-MAD, 6 runs (109 atoms): 2,096 to 2,521 s each on 4 vCPUs (AMD EPYC).", "r²SCAN relaxation of the glass in our DFT code, 6 runs (109 atoms): 171 to 1,187 s each on 16 vCPUs (AMD EPYC, Intel Xeon).", "levels of the glass in our DFT code, once with HSE06 and twice with dielectric-dependent PBE0, 6 runs (109 atoms): 314 to 492 s each on 16 vCPUs (AMD EPYC, Intel Xeon).", "melt and quench of the insulator on the channel with PET-MAD, 10 runs (294 atoms): 824 to 2,091 s each on 16 vCPUs (AMD EPYC, Intel Xeon).", "r²SCAN relaxation of the stack in our DFT code, 10 runs (384 atoms): 339 to 1,074 s each on 16 vCPUs (AMD EPYC, Intel Xeon)."]}